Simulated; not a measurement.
{"formula": "Y6MoO12", "space_group": "R-3", "property": "quasiparticle band gap", "method": {"name": "G₀W₀ from r²SCAN, without phonons or spin–orbit coupling, but for the values that name the coupling", "program": "dft", "known_error": "In our tests on 47 oxides of early transition metals, G₀W₀ from r²SCAN was nearly always too wide: by 0.3 eV on average against ten band gaps, and by 1.2 against 37 edges of absorption. With Ti, V or Cr that is probably partly because our basis is incomplete."}, "notes": ["For the gap with spin–orbit coupling, each band edge is moved as the coupling moves it in r²SCAN.", "Excitons absorb light below this gap: by some tens of meV in a covalent semiconductor, by up to several tenths of an eV in an oxide, and by 1 to 4 eV where molecular ions or separate groups, such as NO₂⁻ or VO₄³⁻, hold them.", "The DFT code gives the quasiparticle levels, and our own scripts extrapolate them in plane waves and k-points and interpolate them onto a denser mesh of k-points.", "Coordinates of k are in the reciprocal axes of the conventional cell."], "values": {"band_gap_eV": 4.3, "gap_type": "indirect, but nearly direct", "valence_top_at": "near k = (0, 0.4, 0.2)", "conduction_bottom_at": "zone-boundary point k = (0.5, 0.5, 0)", "least_direct_gap_eV": 4.36, "least_direct_gap_at": "zone-boundary point k = (0.5, 0.5, 0)", "numerical_error_eV": 0.07, "quasiparticle_weight_at_valence_top": 0.77, "quasiparticle_weight_at_conduction_bottom": 0.76, "gap_between_the_same_states_in_r²SCAN_eV": 2.63, "gap_between_the_same_states_with_bare_exchange_eV": 13.2, "band_gap_with_spin_orbit_eV": 4.29, "least_direct_gap_with_spin_orbit_eV": 4.34}, "structure": {"cell": {"a": 9.75, "c": 9.326}, "sites": [["Y", "18f", 0.0424, 0.2551, 0.6439], ["Mo", "3a", 0, 0, 0], ["O", "18f", 0.032, 0.2235, 0.4003], ["O", "18f", 0.038, 0.1828, 0.8879]], "relaxed_in": "r²SCAN", "starting_structure": "a calculated one from the Materials Cloud three-dimensional crystals database, as copied in the data set Massive Atomic Diversity"}, "ground_state": {"method": "r²SCAN", "program": "dft", "energy_above_hull_meV_per_atom": 0, "band_gap_eV": 2.63, "magnetic_order": "none"}, "notes_on_the_results": {"notes": ["Other k-points, in another valley or along a flat band, lie so near an edge in energy that whether the gap is direct is too close to tell. Taken at face value, the valence band is 0.03 eV lower at a point near k = (0.46, 0.23, 0.12) than at a point near k = (0, 0.4, 0.2), and the conduction band is about as high at a point near k = (0.06, 0.03, 1.01) as at the zone-boundary point k = (0.5, 0.5, 0).", "On 32 k-points, with the screening and the empty bands cut off at 100 eV, G₀W₀'s gap is an unconverged 4.13 eV. Extrapolating the mesh, from 8 and 32 points, changes that by 0.00 eV. Extrapolating the basis, by runs with harder PAW files and cutoffs of up to 260 eV on a coarser mesh, and by a remainder that is fitted to higher cutoffs in small cells, changes it by +0.17 eV. An edge lies between the mesh's points, where the correction is interpolated. The numerical error is about ±0.07 eV, mostly from the basis.", "Spin–orbit coupling changes r²SCAN's gap by under 0.02 eV."]}, "run_times": {"this_property": ["G₀W₀@r²SCAN quasiparticle energies with their ground state, 4 runs (19 atoms): from 14 s (4 k-points, 657 bands, 100 eV screening cutoff) to 76 s (4 k-points, 1,308 bands, 165 eV screening cutoff) on 4 vCPUs (AMD EPYC), summing to 2.4 min.", "G₀W₀@r²SCAN quasiparticle energies with their ground state, 2 runs (19 atoms): 24 s (32 k-points, 657 bands, 100 eV screening cutoff) and 38 s (4 k-points, 2,512 bands, 260 eV screening cutoff) on 16 vCPUs (AMD EPYC).", "r²SCAN single point with band energies, 2 runs (19 atoms, 54 k-points): 9 s (bands at 4 k-points) and 9 s (bands at 2 k-points) on 4 vCPUs (AMD EPYC).", "r²SCAN+SOC single point with band energies (19 atoms, 54 k-points, with a search for the band edges over many further k-points): 11 s on 16 vCPUs (AMD EPYC).", "Together these used 30 vCPU-minutes."]}}